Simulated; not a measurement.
{"formula": "Ca3Au3Ga2", "space_group": "Cmcm", "property": "orbital make-up of the electronic states", "method": {"name": "r²SCAN, with Löwdin's projections of the states", "program": "our DFT code", "known_error": "In our tests on 61 crystals, our DFT code and VASP agreed within 0.05 eV on a centre and 1 point on a share nine times in ten, but another choice of orbitals often changes a share by 10 to 60% of itself, and typically moves a centre by 0.1 eV, or by 0.3 for an early metal's d and 0.7 for a metal's p."}, "notes": ["Our DFT code projects the states on free atoms' orbitals, made orthogonal by Löwdin's method, and our own script averages over energy, so counts and shares are approximate.", "A shell's centre is the mean energy of the middle 80% of its filled states, over all its element's atoms, and its marks are the means around their 10% and 90% points. Its count includes its share of the bonds, so a formally empty shell has one too.", "Energies are from the Fermi level, and states are counted down to −12 eV, or −17 for Ga 4s and Ga 4p. A shell may have gaps between its marks, so its centre is a mean and needn't be a level. Weight in a distant band can pull a mark far out, and the centre too.", "Densities of states are of both spins, and are converged to about 5%, except beside narrow peaks and in dips. Those at the Fermi level are averaged over about 0.1 eV, so beside a steep edge they take in its tail.", "The rest of the states lies in shells that aren't named, such as most elements' outer s, or in no orbital, as between the atoms. Most metals' empty p shells aren't projected on, so their neighbours' counts and shares take in part of that weight.", "The empty d shell of Ca is projected on for the shares, and not for the counts.", "The d shell of Ca is wide enough to take in part of the neighbours' states, so its weight at the Fermi level can be too high.", "These states are calculated without spin–orbit coupling, which would split Au 5d."], "structure": {"cell": {"a": 4.521, "b": 10.759, "c": 14.893}, "sites": [["Ca", "4c", 0, 0.1211, 0.25], ["Ca", "8f", 0, 0.4126, 0.1042], ["Au", "4c", 0, 0.8257, 0.25], ["Au", "8f", 0, 0.119, 0.0447], ["Ga", "8f", 0, 0.2901, 0.5964]], "relaxed_in": "r²SCAN", "starting_structure": "a calculated one from the Alexandria database"}, "values": {"filled_shells": {"Au 5d": {"electrons_per_atom": 9.7, "centre_eV": -4.94, "lower_mark_eV": -5.7, "upper_mark_eV": -4.0}, "Ga 4s": {"electrons_per_atom": 1.6, "centre_eV": -6.28, "lower_mark_eV": -8.6, "upper_mark_eV": -1.7}, "Ga 4p": {"electrons_per_atom": 2.9, "centre_eV": -2.67, "lower_mark_eV": -5.8, "upper_mark_eV": -0.3}}, "states_at_the_fermi_level_per_eV_per_atom": 0.5, "mean_states_per_eV_per_atom_in_ranges_from_the_fermi_level": {"−1.5 to 0 eV": 0.42, "−0.3 to 0 eV": 0.49, "0 to 0.3 eV": 0.51, "0 to 1.5 eV": 0.46}, "shares_at_the_fermi_level_percent": {"Ga 4p": 36, "Ca 3d": 35, "Au 5d": 6, "Ga 4s": 2, "the rest": 21}, "states_at_the_fermi_level_per_eV_per_atom_of_its_element": {"Ca 3d": 0.46, "Au 5d": 0.08, "Ga 4s": 0.035, "Ga 4p": 0.71}}, "ground_state": {"method": "r²SCAN", "program": "our DFT code", "energy_above_hull_meV_per_atom": 39, "magnetic_order": "none"}, "notes_on_the_results": {"notes": ["Within 1.5 eV of the Fermi level the density of states, per eV and atom and averaged over about 0.1 eV, is highest (0.56) at +0.30 eV. Within 1.5 eV of the Fermi level it is lowest (0.32) at −1.20 eV."]}, "run_times": {"this_property": ["Our DFT code, r²SCAN single point with density of states, 2 runs (16 atoms, 243 k-points, 1,280-point k-mesh for the density of states): 53 to 91 s each on 16 vCPUs.", "Of these, the runs added for the analysis of the shells (methods run: r²SCAN) used 14 vCPU-minutes.", "Of these, the runs added for the analysis of the Fermi level (methods run: r²SCAN) used 24 vCPU-minutes.", "A calculation may also rest on runs that weren't added for it."]}}